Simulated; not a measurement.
{"fragment": "MoOCl3", "formula": "MoOCl3", "covered_by": "O*, 6 in the cell, or 5.3 a nm²", "face": "Mo(110)", "about": "Part of a network of reactions for the thermal atomic layer deposition of Mo on itself. The slab was cut from the crystal at rev-vdW-DF2's lattice (a = 3.149 Å), and is 6.7 Å thick, with its lowest 50% of atoms held. In rev-vdW-DF2's tests of this slab with Cl, CO and an adatom, a finer k-mesh than the energies' moved an energy of adsorption by up to 0.03 eV (1.5%), a wider cell (where the site was the same) by 0.02 eV (0.8%), and more held layers by 0.02 eV (0.9%), where the percentages are of those energies' mean size. ", "method": "Plane-wave PAW DFT in our DFT code. rev-vdW-DF2 made the structures and vibrations, from starts that learned potentials proposed, and r²SCAN+rVV10, optB88-vdW and RPBE are single points on those structures. optB88-vdW is close kin to rev-vdW-DF2, so their agreement shows little. RPBE has no dispersion, so it binds large fragments too weakly, to the slab and to each other. A star marks what is adsorbed. Energies are electronic, with no zero-point energy unless they say so. PET-MAD ran with D3 dispersion. The slab is Mo64, with its lowest 32 atoms held, in a cell of 1.12 nm² by 22.5 Å, with a dipole correction. Its k-mesh is 2×2 shifted for structures and 3×3 for energies, which are extrapolated from a Gaussian smearing of 0.2 eV. Each energy had a search for lower electronic states. rev-vdW-DF2's also tested for a magnet, and the other methods have spin only where it found one. In a bond or a structure the slab's atoms are marked (s) and the layer's (l), and z is from the slab's highest atom under the layer alone. Atoms count as bonded within 1.22 times the sum of their covalent radii plus 0.1 Å, and hollows of different stacking aren't told apart. Wavenumbers are with the slab held still, so by the reduced mass the stretch of a bond to one of its atoms is too low, by up to about half where that atom is much the lighter. The layer is held still too, so the stretch of a heavy atom's bond to one of its light atoms can be several times too low. The layer's copies are spectators, and whatever the equation names is added to them. Every structure has that same count, which stay whole on the slab but are arranged anew, and its energy is taken against the layer alone, as its own search arranged it, which needn't be the lowest way. What is added can squeeze the spectators into the rest of a small cell, which can cost more than on a wide face at this coverage. Only a metal atom that is added, bare or in a complex, may bond to spectators, and not if one of its ligands is their like. Any other bond to one counts as another species, and so as another step. Whether such a layer would form, or last at a process's temperature, isn't tested here.", "the_layer_alone_in_rev-vdW-DF2": {"copies_by_their_bonds": {"O to 3 Mo": 6}}, "known_errors": ["Against 9 binding energies of H, O and small molecules on Ru, Rh and Ir, derived from measurements, the mean absolute error was 0.33 eV (29% of the mean size) in rev-vdW-DF2, 0.49 (43%) in r²SCAN+rVV10, 0.33 (29%) in optB88-vdW and 0.29 (25%) in RPBE. In rev-vdW-DF2, all of them were too strong. RPBE's error is mostly that of NH₃ and two alkanes, which it binds too weakly or not at all. In rev-vdW-DF2, 7 differences between them of over 0.2 eV (0.61 on average) were 25% off, and 100% had the right sign. So rev-vdW-DF2 missed our pass mark (0.2 eV and 25%, with differences under 50% off and 85% right in sign). Trends between faces are barely tested. No measured case had a halogen, a precursor or a large ligand, or was on Mo or a compound.", "In all 26 whole reactions that were checked against tabulated enthalpies (of metal halides, carbonyls and RuO₄), all four methods put the way from the gaseous precursor to the film too far uphill, by a mean 1.6 to 1.9 eV a molecule (47% to 57% of the mean size). Their spread doesn't show this error, and how it's shared among the steps is unknown.", "That check is of clean faces. Among spectators only two values were checked, water's binding among O on Ru and CO's barrier to burning among O on Rh (with 0.44 of a layer, against the measured 0.5), and the mean absolute error was 0.18 eV (20% of the mean size) in rev-vdW-DF2, 0.33 (37%) in r²SCAN+rVV10, 0.18 (21%) in optB88-vdW and 0.27 (30%) in RPBE. These are too few for a pass.", "A lower arrangement may exist. A fragment that is no step's reactant has seldom had such a start.", "Of 161 random states and tops on covered faces, a search twice as long from another seed found one lower by over 0.1 eV for 29 (18%), by 1.12 eV at most, and only a higher one for 25. It found one for 1 of the 2 that had none.", "In 14 random cases with no spin in the narrower cells, VASP's r²SCAN+rVV10 gave the saddles' heights over their two ends within 0.008 eV of this program's on average (1.0% of their mean size), and 0.04 eV at worst."], "search": "The learned potential PET-MAD relaxed 56 starts, and then 48 changes to the lowest. The starts brought the free molecule down onto the layer or into a hole in it, or took its poses from the clean face, so a lower form may lie behind a barrier. Some were set aside, as it bonded to a spectator (18 starts); it broke up (4 starts). Another learned potential relaxed the lowest again. DFT relaxed 5 of the proposed structures.", "reaction": "MoOCl3(g) → MoOCl3*", "its_energy_eV": {"covered": {"rev-vdW-DF2": -4.33, "r²SCAN+rVV10": -4.77, "optB88-vdW": -4.21, "RPBE": -2.03, "range": "2.74 eV, 71% of their mean size (0.56 eV without RPBE)", "signs": "agree"}, "clean": {"rev-vdW-DF2": -5.36, "r²SCAN+rVV10": -5.81, "optB88-vdW": -5.28, "RPBE": -3.18}}, "rise_from_the_clean_face_eV": {"rev-vdW-DF2": 1.03, "r²SCAN+rVV10": 1.04, "optB88-vdW": 1.07, "RPBE": 1.15, "range": "0.12 eV, 11% of their mean size (0.04 eV without RPBE)", "signs": "agree"}, "entrance": "PET-MAD pressed the molecule through the layer onto the slab and lifted it off in several ways, and DFT relaxed only the highest point of the lowest one or two, with the height of its centre held and springs that keep its bonds from stretching far, which can raise it. A point whose layer then moved by over 0.8 Å is passed over, so the easiest way in may be lower. It lay 2.7 Å from the slab, and at -0.81 eV against the free molecule in rev-vdW-DF2. So no clear barrier over the gas was seen, but the potential may hide one further in. In rev-vdW-DF2 it takes 1.0 eV/Å to hold it there, so it's on a steep slope, and the top lies elsewhere.", "in_rev-vdW-DF2": {"bonded": "Mo to 4 Mo; Cl to 2 Mo (×2); Cl to 1 Mo; O to 3 Mo", "bonded_on_the_clean_face": "Mo to 4 Mo; Cl to 3 Mo; Cl to 2 Mo (×2); O to 3 Mo", "bonds_to_the_slab_Å": {"Mo1–Mo(s)": [2.53, 2.58, 2.66, 3.43], "Cl2–Mo(s)": [2.66, 2.66], "Cl3–Mo(s)": [2.56, 2.97], "Cl4–Mo(s)": [2.65], "O5–Mo(s)": [2.06, 2.07, 2.22]}, "own_bonds_Å": {"Mo1–Cl2": 2.44, "Mo1–Cl3": 2.44, "Mo1–Cl4": 2.4, "Mo1–O5": 2.1}, "bader_charge_e": -1.78, "bader_charges_e": {"Mo1": 0.93, "Cl2": -0.56, "Cl3": -0.53, "Cl4": -0.54, "O5": -1.08}, "work_function_eV": {"the_layer_alone": 5.03, "with_it": 4.98}, "wavenumbers_cm-1": "75 98 102 110 127 145 156 162 209 255 298 314 322 480 512", "to_the_nearest_spectators_Å": ["O5–O(l) 2.73", "Cl4–O(l) 3.01", "Cl3–O(l) 3.07"], "structure_Å": "Mo1 0.00 0.00 1.93; Cl2 -0.87 2.27 2.22; Cl3 1.58 -1.80 2.41; Cl4 -1.93 -1.28 2.58; O5 1.80 0.88 1.30; Mo(s) 0.47 1.74 -0.02; Mo(s) 1.47 -0.90 0.01; Mo(s) -2.26 1.73 0.01; Mo(s) -1.30 -1.02 0.01; Mo(s) 2.28 -3.40 0.01; Mo(s) 3.15 1.70 -0.04; O(l) 4.51 0.69 1.08; O(l) -3.66 0.75 1.17; O(l) 0.84 -4.47 1.08"}, "doubts": ["Some of these results are doubtful; see the notes after them."], "notes_on_the_results": {"doubts": ["On PET-MAD 15 of 56 starts of MoOCl3* broke up, so it may split where it reaches the slab, as most of those starts put it in a ready hole in the layer. Its state is only the lowest that stayed whole.", "In rev-vdW-DF2 1 of 5 starts of MoOCl3* on the clean face didn't stay as they were. The lowest of those became MoOCl2* + Cl*, 0.23 eV below the given state, which may be short-lived.", "On PET-MAD 60 of 64 starts of MoOCl3* on the clean face broke up, so it may split as it lands. Its state is only the lowest that stayed whole."]}, "run_times": ["a search for a fragment's layers with the learned potential PET-MAD (89 atoms): 1,288 s on 16 vCPUs (AMD EPYC).", "anneals by molecular dynamics, and relaxations with a learned potential, and not DFT (70 atoms): 113 s on one shared H100.", "relaxations with a learned potential, and not DFT, 2 runs (70 to 75 atoms): 1 s each on one shared H100.", "rev-vdW-DF2 relaxation of a slab in our DFT code, 9 runs (70 to 75 atoms): 38 to 296 s each on 16 vCPUs (AMD EPYC, Intel Xeon).", "rev-vdW-DF2 single point on a slab in our DFT code, with a search for lower electronic states, 7 runs (70 to 75 atoms): 17 to 2,063 s each on 16 vCPUs (AMD EPYC, Intel Xeon).", "a search for a fragment's poses with the learned potential PET-MAD (69 atoms): 358 s on 16 vCPUs (AMD EPYC).", "a search for a fragment's poses among spectators with the learned potential PET-MAD (75 atoms): 603 s on 16 vCPUs (Intel Xeon).", "r²SCAN+rVV10 single point on a slab in our DFT code, with a search for lower electronic states, 4 runs (70 to 75 atoms): 127 to 293 s each on 16 vCPUs (AMD EPYC, Intel Xeon).", "optB88-vdW single point on a slab in our DFT code, with a search for lower electronic states, 4 runs (70 to 75 atoms): 37 to 183 s each on 16 vCPUs (AMD EPYC, Intel Xeon).", "RPBE single point on a slab in our DFT code, with a search for lower electronic states, 4 runs (70 to 75 atoms): 33 to 66 s each on 16 vCPUs (AMD EPYC).", "rev-vdW-DF2 force constants of an adsorbate by finite differences in our DFT code (75 atoms): 591 s on 16 vCPUs (Intel Xeon).", "rev-vdW-DF2 relaxation with a molecule's height held in our DFT code, with the learned potential PET-MAD choosing the steps, 2 runs (75 atoms): 140 to 417 s each on 16 vCPUs (AMD EPYC)."]}